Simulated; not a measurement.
{"formula": "C22H28CuN2O10", "space_group": "P-1", "property": "Bader charges", "method": {"name": "r²SCAN+rVV10, with Bader's analysis of the density", "program": "our DFT code", "known_error": "In our tests on over 100 crystals, our DFT code's and VASP's mean charges of an element differed by 0.01 e in the median, and by about 0.3 e at most, in perchlorates, where our DFT code's match a calculation with all the electrons."}, "notes": ["Sites are numbered by element in the order of the structure's list, and are given only where an element's atoms differ by 0.05 e or more.", "A Bader charge is not an oxidation state: in a salt it's usually smaller, and in an alloy it also counts how the atoms share the space.", "Our own script averages the atoms' charges, and gives any maximum of the density on a bond between two like atoms of a non-metal or metalloid to those atoms.", "The remaining notes are on the crystal's structure and ground state.", "r²SCAN binds monovalent Cu in oxides too weakly against divalent Cu and the metal, by about 0.1 eV for each Cu atom in our test against measurement. So it makes Cu₂O unstable against CuO and Cu, though the real one is stable.", "Without a U, the gap in r²SCAN+rVV10 of a compound with moments on an open d shell can be several times too narrow.", "r²SCAN+rVV10 can choose the wrong magnetic order, or give one to a crystal that really has none."], "caution": "The crystal's structure or ground state is in some doubt; see the notes after the results.", "values": {"mean_charges_e": {"N": -1.31, "H": 0.06, "Cu": 1.3, "C": 0.53, "O": -1.2}, "charges_of_unlike_sites_e": {"H1": 0.06, "H2": 0.08, "H3": 0.08, "H4": 0.06, "H5": 0.05, "H6": 0.1, "H7": 0.08, "H8": 0.03, "H9": 0.05, "H10": 0.04, "H11": 0.09, "H12": 0.06, "H13": 0.07, "H14": 0.05, "C1": 0.86, "C2": 0.47, "C3": -0.02, "C4": 0.02, "C5": -0.03, "C6": 1.5, "C7": 1.46, "C8": 0.33, "C9": 0.87, "C10": 0.34, "C11": -0.04, "O1": -1.19, "O2": -1.25, "O3": -1.15, "O4": -1.18, "O5": -1.24}, "mean_basin_volumes_Å3": {"N": 11.1, "H": 6.2, "Cu": 9.2, "C": 8.7, "O": 15.4}}, "structure": {"cell": {"a": 7.589, "b": 8.133, "c": 9.216, "alpha": 85.28, "beta": 89.02, "gamma": 79.92}, "sites": [["N", "2i", 0.3308, 0.5229, 0.8794], ["H", "2i", 0.019, 0.4699, 0.3084], ["H", "2i", 0.067, 0.2746, 0.2342], ["H", "2i", 0.1813, 0.4126, 0.0372], ["H", "2i", 0.2193, 0.3035, 0.8785], ["H", "2i", 0.227, 0.3352, 0.3489], ["H", "2i", 0.2349, 0.1827, 0.5872], ["H", "2i", 0.2959, 0.777, 0.8391], ["H", "2i", 0.3969, 0.2932, 1.0026], ["H", "2i", 0.425, 0.4287, 0.682], ["H", "2i", 0.4071, 0.5701, 0.186], ["H", "2i", 0.4953, 0.0465, 0.3215], ["H", "2i", 0.4375, 0.1456, 0.7504], ["H", "2i", 0.4869, 0.6205, 0.7174], ["H", "2i", 0.5283, 0.0368, 0.128], ["Cu", "1a", 0, 0, 0], ["C", "2i", -0.0007, 0.1156, 0.6993], ["C", "2i", 0.0036, 0.2601, 0.4593], ["C", "2i", 0.0848, 0.3396, 0.3308], ["C", "2i", 0.092, 0.1876, 0.5801], ["C", "2i", 0.1892, 0.8822, 0.3163], ["C", "2i", 0.2481, 0.6763, 0.9072], ["C", "2i", 0.2775, 0.8081, 0.4491], ["C", "2i", 0.2794, 0.3746, 0.9538], ["C", "2i", 0.2896, 0.9605, 0.2055], ["C", "2i", 0.4671, 0.4991, 0.7675], ["C", "2i", 0.48, 0.9771, 0.2271], ["O", "2i", 0.0922, 0.052, 0.8097], ["O", "2i", 0.1279, 0.7063, 0.9985], ["O", "2i", 0.1738, 0.7345, 0.5556], ["O", "2i", 0.2248, 0.0218, 0.0841], ["O", "2i", 0.4331, 0.7976, 0.4836]], "relaxed_in": "r²SCAN+rVV10", "starting_structure": "a measured one from the Crystallography Open Database"}, "ground_state": {"method": "r²SCAN+rVV10", "program": "our DFT code", "energy_above_hull_meV_per_atom": 193, "magnetic_order": "ferromagnetic", "kind_of_order_is_decided_in_this_method": false}, "notes_on_the_results": {"notes": ["The remaining notes are on the crystal's structure and ground state.", "Its volume ends 7% smaller than in the measured structure from which it began. The calculation leaves out thermal and zero-point expansion.", "The magnetic order is undecided, since the lowest states are too close to rank with confidence. The spins lie 7.6 Å or more apart and hardly couple, so they would be paramagnetic at all but the lowest temperatures."]}, "run_times": {"this_property": ["Our DFT code, r²SCAN+rVV10 single point with Bader charges (63 atoms, 80 k-points, spin-polarised): 2.3 min on 16 vCPUs (Intel Xeon)."]}}